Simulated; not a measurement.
{"what": "The passage of one Rh atom through graphene with a single C vacancy, at 6% biaxial tension.", "series": ["Metals through graphene with a single C vacancy, at 6% biaxial tension (the metal changes)", "Rh through graphene with a single C vacancy, under biaxial tension (the strain changes)"], "method": "Plane-wave PAW DFT in our DFT code, with a smooth cutoff about 450 eV, Gaussian smearing of 0.05 eV, a dipole correction and a search for lower electronic states at each minimum and top. Structures, and every value that names no other method, are from r²SCAN+rVV10 on a shifted 2×2 k-mesh, at its own lattice constant. The values of HSE06+rVV10, rev-vdW-DF2, RPBE are single points at those structures, and not their own minima or saddles. HSE06's rVV10 has our DFT code's own fitted damping. RPBE has no dispersion. Each value under energies includes the change that r²SCAN+rVV10 gave on a shifted 4×4 k-mesh. The periodic cell is neutral, with one guest, and the sheet free-standing, with no substrate, metal film or field. Energies are static, with no zero-point or thermal terms, and with collinear spin and no spin–orbit coupling.", "search": "The learned potential PET-MAD-S 1.6 proposed the structures: it dropped the atom on up to ten spots of each face (or of one, where they're alike) and put it at 16 random places in the sheet, all within 2.3 Å of the defect's middle, and relaxed 6 ways through, of which 1 had its minima relaxed in DFT. The minima and tops given here were then relaxed in r²SCAN+rVV10, with every atom free and the cell fixed, the tops by a climbing elastic band. The atom was also dropped into the widest channel in r²SCAN+rVV10 itself. The path is the lowest over all those hops, which may be joined through copies by symmetry. Hops that looked far lower than the highest weren't climbed. No path was tried on which the atom stays behind in place of one of the sheet's, so a lower route may exist.", "lab_check": "The barriers are unchecked, as we found no measured one for a metal's passage through a known opening. Against related measurements, mostly on supported sheets or bulk crystals, r²SCAN+rVV10 missed two of our marks. Taking a top under the free atom's energy plus 0.3 eV as passable, it gave 4 of 5 reported outcomes (3 of them inferred with DFT's help), but not the only one that was blocked, Au at bilayer silica. For K on graphene it gave a binding 46% (0.46 eV) stronger, and a height just over 7% lower, than those on graphite, against marks of 25% and 7%. It met our marks on 6 bond lengths in graphene's holes (1.2% off on average; 4 are EXAFS fits of N-doped carbon powders) and on adatoms' sites and magnetism (5 of 6 right, but not Co's site).", "known_errors": "The search can miss a lower path or minimum. A second one, with other random starts and twice the effort, moved 5 of 58 random cases' barriers by over 0.1 eV: one down by 0.4 eV (53%), and four up by 8 to 14%. Another learned potential led DFT to a barrier over 0.1 eV lower in 2 of 27 (by 4 to 5%), and to such a deeper minimum in 1 of 28 (by 7% of its binding). Cells about twice as large moved 10 barriers by 0.05 eV on average (1.5% of their mean, but 45% of the smallest), and their binding energies by up to 7%, though the cases that depend most on the k-mesh weren't among them. In 4 cases VASP, on the same structures, differed by up to 0.02 eV in the barrier (at most 8%) and up to 0.13 eV in the binding energy (29% of that one).", "definitions": "A minimum counts if the guest has pulled none of the sheet's atoms from its place and lies within 3.1 Å of the defect's axis, or else only where no other was found. A landing is the lowest such one that an atom dropped from that side relaxed into, which can lie within the sheet, or at which the proposed paths stopped at over 0.5 Å from the middle on that side, if the way from there has the same top. A barrier is the path's top over that landing, so it leaves out the energy to get away again afterwards. The binding energy is the free atom's and the empty sheet's, less that of the deepest minimum that counts, which needn't lie on the path. A height is over the sheet's middle plane, as that lies about the atom. The solid metal is fcc Rh.", "empty_sheet": {"cell": "C71", "unstrained_lattice_constant_A": 2.455, "faces_are_alike": true, "widest_straight_channel_radius_to_the_nuclei_A": 1.75, "buckling_A": 0.0, "cell_moment_muB": {"r²SCAN+rVV10": 2.0, "HSE06+rVV10": 2.0, "rev-vdW-DF2": 2.0, "RPBE": 2.0}, "work_function_of_the_upper_face_eV": 4.76, "about": "This is the lowest form that was found from starts near the plain cut. One whose atoms have hopped to other sites could be lower.", "largest_move_as_the_opening_relaxed_A": 0.28}, "free_atom_moment_muB": {"r²SCAN+rVV10": 3.0, "HSE06+rVV10": 3.0, "rev-vdW-DF2": 3.0, "RPBE": 3.0}, "outcome": "In r²SCAN+rVV10 the opening holds the atom 7.1 eV more tightly than the perfect sheet does, so getting away costs more than passing.", "energies": {"barrier_from_above_eV": {"r²SCAN+rVV10": 1.42, "HSE06+rVV10": 1.52, "rev-vdW-DF2": 1.39, "RPBE": 1.58}, "binding_energy_eV": {"r²SCAN+rVV10": 9.1, "HSE06+rVV10": 8.97, "rev-vdW-DF2": 9.66, "RPBE": 8.59}, "top_over_the_free_atom_eV": {"r²SCAN+rVV10": -7.69, "HSE06+rVV10": -7.45, "rev-vdW-DF2": -8.27, "RPBE": -7.01}, "deepest_minimum_over_the_solid_metal_eV": {"r²SCAN+rVV10": -3.32}, "top_over_the_solid_metal_eV": {"r²SCAN+rVV10": -1.9}, "deepest_minimum_over_an_adatom_on_the_perfect_sheet_eV": {"r²SCAN+rVV10": -7.07, "HSE06+rVV10": -7.08, "rev-vdW-DF2": -7.28, "RPBE": -7.06}, "top_over_an_adatom_on_the_perfect_sheet_eV": {"r²SCAN+rVV10": -5.65, "HSE06+rVV10": -5.56, "rev-vdW-DF2": -5.89, "RPBE": -5.48}}, "agreement": {"barrier_from_above": "The 4 functionals span 0.19 eV (13% of r²SCAN+rVV10's value), and agree on the sign.", "binding_energy": "The 4 functionals span 1.07 eV (12% of r²SCAN+rVV10's value), and agree on the sign.", "top_over_the_free_atom": "The 4 functionals span 1.26 eV (16% of r²SCAN+rVV10's value), and agree on the sign."}, "rates": {"about": "log₁₀ of the passages a second of an atom at the upper landing, by Arrhenius's law with an assumed, and not calculated, attempt frequency of 10¹³ per second. It leaves out getting away on the far side, and the atom's leaving by easier ways.", "at_100_C": {"r²SCAN+rVV10": -6.2, "HSE06+rVV10": -7.5, "rev-vdW-DF2": -5.8, "RPBE": -8.3, "spread_in_decades": 2.6}, "at_400_C": {"r²SCAN+rVV10": 2.4, "HSE06+rVV10": 1.6, "rev-vdW-DF2": 2.6, "RPBE": 1.2, "spread_in_decades": 1.4}}, "landing_from_above": {"height_A": 0.86, "nearest_neighbours_A": {"C": [1.9, 1.9, 1.9]}, "guest_hirshfeld_moment_muB": 0.25, "guest_bader_charge_e": 0.5, "largest_move_of_a_sheet_atom_A": 0.13, "cell_moment_muB": {"r²SCAN+rVV10": 1.0, "HSE06+rVV10": 1.0, "rev-vdW-DF2": 0.99, "RPBE": 1.0}, "work_function_of_the_upper_face_eV": 4.49}, "top_of_the_path": {"height_A": 0.0, "nearest_neighbours_A": {"C": [1.84, 1.84, 1.84]}, "guest_hirshfeld_moment_muB": 0.04, "guest_bader_charge_e": 0.37, "largest_move_of_a_sheet_atom_A": 0.09, "cell_moment_muB": {"r²SCAN+rVV10": 0.0, "HSE06+rVV10": 1.0, "rev-vdW-DF2": 0.0, "RPBE": 0.0}, "about_the_moments": "On the finer k-mesh r²SCAN+rVV10 gives the cell 0.83 μB, so these moments, and the splitting of any levels, come partly from the coarser one.", "work_function_of_the_upper_face_eV": 4.9, "energy_of_bending_the_sheet_alone_eV": 0.27}, "path": {"about": "From above to below, in r²SCAN+rVV10, without the finer mesh. Energies count from the landing from above, and the images' include the smearing's entropy.", "steps": [{"minimum_eV": 0.0, "height_A": 0.86, "nearest_neighbours_A": {"C": [1.9, 1.9, 1.9]}}, {"hop": "climbed", "top_eV": 1.45, "images_height_A": [0.86, 0.58, 0.0, -0.61, -0.86], "images_eV": [0.0, 0.3, 1.45, 0.25, 0.0], "images_cell_moment_muB": [1.0, 1.0, 1.0, 1.0, 1.0]}, {"minimum_eV": 0.0, "height_A": -0.86, "nearest_neighbours_A": {"C": [1.9, 1.9, 1.9]}}], "crosses_this_far_from_the_axis_A": 0.0}, "structures": {"about": "Cartesian positions in Å, from r²SCAN+rVV10, of the guest and of 24 of the sheet's atoms about its way.", "cell": [[15.612, 0.0, 0.0], [-7.806, 13.521, 0.0], [0.0, 0.0, 14.0]], "empty": ["C 1.52 -0.88 0.00", "C -1.30 2.32 0.00", "C 0.02 1.78 0.00", "C -1.31 3.82 0.00", "C 1.34 -2.29 0.00", "C 2.64 -3.04 0.00", "C 2.65 -0.02 0.00", "C 3.95 -0.77 0.00", "C 1.32 2.34 0.00", "C 2.62 1.53 0.00", "C 0.00 4.55 0.00", "C 1.32 3.83 0.00", "C 3.93 -2.27 0.00", "C 3.90 2.26 0.00", "C -3.96 -0.77 0.00", "C -3.94 -2.28 0.00", "C -2.65 -3.06 0.00", "C -2.66 -0.03 0.00", "C -1.53 -0.91 0.00", "C -3.90 2.25 0.00", "C -2.61 1.51 0.00", "C 0.00 -4.51 0.00", "C -1.36 -2.31 0.00", "C -0.01 -3.04 0.00"], "landing_from_above": ["Rh 0.00 0.00 0.92", "C 1.50 -0.86 0.12", "C -1.32 2.34 0.03", "C 0.00 1.73 0.12", "C -1.32 3.82 -0.01", "C 1.37 -2.31 0.03", "C 2.65 -3.05 -0.01", "C 2.69 -0.03 0.03", "C 3.97 -0.77 -0.01", "C 1.32 2.34 0.03", "C 2.63 1.52 0.03", "C 0.00 4.55 -0.01", "C 1.32 3.82 -0.01", "C 3.94 -2.28 -0.01", "C 3.91 2.26 0.00", "C -3.97 -0.77 -0.01", "C -3.94 -2.28 -0.01", "C -2.65 -3.05 -0.01", "C -2.69 -0.03 0.03", "C -1.50 -0.86 0.12", "C -3.91 2.26 0.00", "C -2.63 1.52 0.03", "C 0.00 -4.51 0.00", "C -1.37 -2.31 0.03", "C 0.00 -3.04 0.03"], "top_of_the_path": ["Rh 0.00 0.00 0.00", "C 1.59 -0.92 0.00", "C -1.33 2.38 0.00", "C 0.00 1.84 0.00", "C -1.33 3.85 0.00", "C 1.39 -2.35 0.00", "C 2.67 -3.07 0.00", "C 2.73 -0.03 0.00", "C 4.00 -0.77 0.00", "C 1.34 2.38 0.00", "C 2.64 1.53 0.00", "C 0.00 4.57 0.00", "C 1.33 3.85 0.00", "C 3.96 -2.29 0.00", "C 3.92 2.26 0.00", "C -4.00 -0.77 0.00", "C -3.96 -2.29 0.00", "C -2.67 -3.07 0.00", "C -2.73 -0.03 0.00", "C -1.59 -0.92 0.00", "C -3.92 2.26 0.00", "C -2.64 1.53 0.00", "C 0.00 -4.52 0.00", "C -1.39 -2.35 0.00", "C 0.00 -3.05 0.00"]}, "run_times": ["relaxation with r²SCAN+rVV10 in our DFT code (2 atoms): 4 s on 8 vCPUs (AMD EPYC).", "starting structures, relaxed by the learned potential PET-MAD-S 1.6 (71 atoms): 57 s on 4 vCPUs (AMD EPYC).", "r²SCAN+rVV10 relaxations in our DFT code, with searches for lower electronic states, 17 runs (71 to 72 atoms): 136 to 431 s each on 16 vCPUs (AMD EPYC).", "a search for resting places and paths, by the learned potential PET-MAD-S 1.6 (72 atoms): 474 s on 8 vCPUs (AMD EPYC).", "r²SCAN+rVV10 climbing elastic band in our DFT code, with a search for lower electronic states at its top (72 atoms): 821 s on 16 vCPUs (AMD EPYC).", "single points in our DFT code, with searches for lower electronic states, by r²SCAN+rVV10, rev-vdW-DF2, RPBE, 4 runs (1 to 72 atoms): 60 to 592 s each on 16 vCPUs (AMD EPYC, Intel Xeon).", "HSE06+rVV10 single point in our DFT code, started from r²SCAN+rVV10's, with searches for lower electronic states, 4 runs (1 to 72 atoms): 14 to 41 s each on one H200.", "single points in our DFT code, with searches for lower electronic states, by r²SCAN+rVV10 (71 atoms): 95 s on 16 vCPUs (AMD EPYC).", "r²SCAN+rVV10 relaxation of the solid metal in our DFT code (1 atoms): 10 s on 8 vCPUs (AMD EPYC)."]}